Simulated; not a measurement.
{"formula": "Rb3Dy3US8", "space_group": "R-3m", "property": "electric field gradients and quadrupole couplings", "method": {"name": "r²SCAN+rVV10", "program": "our DFT code", "known_error": "In our tests on 74 crystals, none a known magnet or with a U, 83 quadrupole couplings lay typically 10% from the measured ones, but small ones can be far off, and in four salts with nearly degenerate d orbitals Fe's Mössbauer splittings were mostly 1.6 to 3 times too large."}, "notes": ["The gradients are for atoms at rest. Vzz is the tensor's principal value of largest size. A coupling is the size of eQVzz/h, for the isotope's tabulated quadrupole moment Q (Stone, IAEA, INDC(NDS)-0833, 2021). A site's number counts its element's sites in the structure's order.", "Spin–orbit coupling is left out, which can move the gradients at and beside U. In our tests it moved some heavy elements' by next to nothing, and Bi's in Bi₂Se₃ by over half.", "Any hyperfine field from the 4f moments of Dy is left out.", "The remaining notes are on the crystal's structure and ground state.", "Dy is calculated as trivalent, with its 4f electrons held in the core, so their moment and levels are left out. Its PAW file is pslibrary's, regenerated with an added f projector that was set by agreement with VASP.", "A partly filled 5f shell has several states in r²SCAN, and a calculation can end in one that is up to 0.1 eV per atom above the lowest, with another gap and another ranking of the magnetic orders.", "The ground state's moments on uranium are the spins alone, without the orbital moments that spin–orbit coupling brings. The real moments on uranium, and their order, may be quite different, or they may vanish.", "r²SCAN puts the filled 5f levels of uranium too high and the empty ones too low, so the real gap may be much wider than r²SCAN's.", "r²SCAN+rVV10 can choose the wrong magnetic order, or give one to a crystal that really has none."], "caution": "The crystal's structure or ground state is in some doubt; see the notes after the results.", "values": {"sites": {"Rb": {"Vzz_1e21_V_per_m2": -6.19, "asymmetry": 0.48, "Vzz_axis": "along c", "isotope": "87Rb", "quadrupole_coupling_size_MHz": 20.0, "highest_NQR_line_MHz": 10.4}, "Dy": {"Vzz_1e21_V_per_m2": null}, "U": {"Vzz_1e21_V_per_m2": null}, "S1": {"Vzz_1e21_V_per_m2": 0.29, "asymmetry": 0.05, "isotope": "33S", "quadrupole_coupling_size_MHz": 0.482, "highest_NQR_line_MHz": 0.241}, "S2": {"Vzz_1e21_V_per_m2": -0.85, "asymmetry": 0.64, "isotope": "33S", "quadrupole_coupling_size_MHz": 1.42, "highest_NQR_line_MHz": 0.759}}}, "structure": {"cell": {"a": 8.02, "c": 23.146}, "sites": [["Rb", "9d", 0.5, 0, 0.5], ["Dy", "9e", 0.5, 0, 0], ["U", "3a", 0, 0, 0], ["S", "6c", 0, 0, 0.2696], ["S", "18h", 0.1652, 0.8348, 0.0634]], "relaxed_in": "r²SCAN+rVV10", "starting_structure": "a calculated one from the Alexandria database"}, "ground_state": {"method": "r²SCAN+rVV10", "program": "our DFT code", "energy_above_hull_meV_per_atom": 10, "magnetic_order_without_4f_moments": "antiferromagnetic"}, "notes_on_the_results": {"notes": ["In 10²¹ V/m², Vzz comes out as +5.02 (asymmetry 0.07) at Dy. That isn't given as a value, since the 4f electrons are frozen as a round shell, which leaves out their own gradient.", "In 10²¹ V/m², Vzz comes out as +23.1 (asymmetry 0.04) at U. That isn't given as a value, since the f shell may be partly filled, and this calculation can't be relied on for which of its orbitals are filled.", "The gradients are those of the magnetic state, whose order, uneven filling of the orbitals or slight distortion can give a site a gradient or an asymmetry that the structure's symmetry forbids. Where it makes a site's atoms differ, the largest is given. Vzz runs from +4.73 to +5.02 at Dy, from +10.1 to +23.1 at U, from +0.21 to +0.29 at S1 and from −0.85 to +0.36 at S2. An NQR line leaves out the hyperfine field of that order, which would split it.", "The remaining notes are on the crystal's structure and ground state.", "A further run in VASP shows that spin–orbit coupling may open, close or invert a gap in the ground state."]}, "run_times": {"this_property": ["Our DFT code, r²SCAN+rVV10 single point with electric field gradients (30 atoms, 48 k-points, spin-polarised): 10 min on 16 vCPUs (Intel Xeon)."]}}